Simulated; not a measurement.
{"step": "SiClN(CH3)2* → N(CH3)2* + SiCl*", "face": "NiSi(010)", "about": "Part of a network of reactions for the thermal atomic layer deposition of NiSi on itself. The slab was cut from the crystal at rev-vdW-DF2's lattice (a = 5.156, b = 3.364, c = 5.600 Å), and is 6.7 Å thick, with its lowest 40% of atoms held and Ni and Si outermost. In rev-vdW-DF2 its surface energy is 16% above that of the lowest face that was tried, (111), at chemical potentials midway between those of the film's equilibria with its two neighbouring solids. In rev-vdW-DF2's tests of this slab with Cl, CO and an adatom, a finer k-mesh than the energies' moved an energy of adsorption by up to 0.01 eV (0.9%), a wider cell (where the site was the same) by 0.05 eV (3.9%), and more held layers by 0.03 eV (2.3%), where the percentages are of those energies' mean size. Large adsorbates in the wide cell also shift the top atoms sideways, by up to 0.5 Å, which those tests don't cover. ", "method": "Plane-wave PAW DFT in our DFT code. rev-vdW-DF2 made the structures and vibrations, from starts that learned potentials proposed, and r²SCAN+rVV10, optB88-vdW and RPBE are single points on those structures. optB88-vdW is close kin to rev-vdW-DF2, so their agreement shows little, and RPBE has no dispersion, so it binds large fragments too weakly. A star marks what is adsorbed. Each fragment is alone in its cell on a clean face, where a film that grows is crowded and rough. Energies are electronic, with no zero-point energy unless they say so. The slab is Ni40Si40, with its lowest 32 atoms held, in a cell of 1.16 nm² by 22.5 Å, with a dipole correction. Its k-mesh is 2×2 shifted for structures and 3×3 shifted for energies, which are extrapolated from a Gaussian smearing of 0.2 eV. Each energy had a search for lower electronic states. rev-vdW-DF2's also tested for a magnet, and the other methods have spin only where it found one. Wavenumbers are with the slab held still, so by the reduced mass the stretch of a bond to one of its atoms is too low, by up to about half where that atom is much the lighter. Reactants and products are each at their lowest found, and apart, from runs that aren't among those timed here. Atoms count as bonded within 1.22 times the sum of their covalent radii plus 0.1 Å, and hollows of different stacking aren't told apart.", "search": "The learned potential PET-MAD began 18 scans and 40 guesses with the bonds half made, and refined the lowest, which it also tried at 24 other places. Another learned potential climbed from 32 copies of the lowest tops. DFT tried 3 of the lowest paths, and a lower one may exist. Moves between sites and conformers are taken to be faster than the step. One calculator jumped between all these structures, which is the likely cause of any warning on its trajectory's energy.", "known_errors": ["Against 15 barriers of small molecules on Ru, Rh, Ir and NiAl, derived from measurements (three are those of functionals that match molecular beams, one of them RPBE), the mean absolute error was 0.41 eV (46% of the mean size) in rev-vdW-DF2, 0.50 (55%) in r²SCAN+rVV10, 0.35 (39%) in optB88-vdW and 0.16 (18%) in RPBE. On average rev-vdW-DF2 put the 7 from the gas 0.56 eV (77%) too low, the 5 splittings on the surface 0.29 eV (31%) too low and the 3 recombinations 0.28 eV (22%) too high. In rev-vdW-DF2, 29 differences between them of over 0.2 eV (0.87 on average) were 58% off, and 86% had the right sign. So rev-vdW-DF2 missed our pass mark (0.2 eV and 25%, with differences under 50% off and 85% right in sign). RPBE met it. Trends between faces are barely tested. No measured case had a halogen, a precursor or a large ligand, or was on Mo or a silicide.", "A random 162 steps were searched again on PET-MAD alone, about three times as hard and from another seed. In rev-vdW-DF2 its top was over 0.1 eV lower (about 14% of a typical barrier) in 24, and that much higher in 11. Only 10 of the lower ones were converged saddles that lead to the products, and those were at most 0.5 eV lower.", "As a test of the program alone, VASP made r²SCAN+rVV10 single points on the same structures for 1099 steps of smaller fragments without spin. Its barriers differed from our DFT code's by a mean 0.004 eV (0.6% of their mean size), and by at most 0.03."], "outcome": "The top is a saddle that was converged on DFT's forces, with a negative curvature along its mode. DFT relaxations from its two sides gave the structures before and after it. Those could stop at 0.05 eV/Å, so either may be a shelf and no true minimum.", "top_above_the_reactants_eV": {"rev-vdW-DF2": 0.31, "r²SCAN+rVV10": 0.37, "optB88-vdW": 0.31, "RPBE": 0.24, "range": "0.13 eV, 42% of their mean size (0.06 eV without RPBE)"}, "reaction_energy_eV": {"rev-vdW-DF2": 0.15, "r²SCAN+rVV10": 0.19, "optB88-vdW": 0.18, "RPBE": 0.1, "range": "0.09 eV, 58% of their mean size (0.04 eV without RPBE)", "signs": "agree"}, "rates": {"about": "By transition-state theory, at kT/h over the highest in free energy of the top and the two sides, with no tunnelling, diffusion or count of equivalent paths. Where two fragments meet, a constant is per site, and is to be multiplied by both coverages. The adsorbate's atoms vibrate harmonically on a rigid slab, with imaginary modes and those under 50 cm⁻¹ raised to that, which understates the entropy of what is loosely bound.", "°C": [200, 300, 400], "forward": {"rev-vdW-DF2_zero_point_change_to_the_top_eV": -0.05, "rev-vdW-DF2_prefactor_over_the_top_at_300_°C_per_s": "1.5e+13", "log10_rate_constant_per_s": {"rev-vdW-DF2": [10.3, 10.9, 11.2], "r²SCAN+rVV10": [9.7, 10.4, 10.8], "optB88-vdW": [10.3, 10.9, 11.2], "RPBE": [11.1, 11.5, 11.8], "range": [1.4, 1.1, 1.0], "range_without_RPBE": [0.6, 0.5, 0.4]}}, "backward": {"rev-vdW-DF2_zero_point_change_to_the_top_eV": 0.0, "rev-vdW-DF2_prefactor_over_the_top_at_300_°C_per_s": "5.3e+12", "log10_rate_constant_per_s": {"rev-vdW-DF2": [11.1, 11.4, 11.6], "r²SCAN+rVV10": [10.8, 11.2, 11.4], "optB88-vdW": [11.3, 11.6, 11.8], "RPBE": [11.3, 11.5, 11.7], "range": [0.5, 0.4, 0.4], "range_without_RPBE": [0.5, 0.4, 0.4]}}}, "in_rev-vdW-DF2": {"apart": {"SiClN(CH3)2*": "N to 1 Si; Si to 1 Ni and 2 Si", "N(CH3)2*": "N to 2 Si", "SiCl*": "Si to 2 Ni and 2 Si"}, "along_the_path": {"before": {"eV_against_the_top_on_the_structures_mesh": -0.32, "parting_N5–Si10_Å": 1.94, "bonded": "N to 1 Si; Si to 1 Ni and 2 Si"}, "top": {"eV_against_the_top_on_the_structures_mesh": 0.0, "parting_N5–Si10_Å": 2.66, "bonded": "N to 1 Si; Si to 2 Ni and 3 Si"}, "after": {"eV_against_the_top_on_the_structures_mesh": -0.1, "parting_N5–Si10_Å": 3.45, "bonded": "N to 1 Si; Si to 2 Ni and 2 Si"}}, "at_the_top": {"bonds_to_the_slab_Å": {"N5–Si(s)": [1.79], "Si10–Ni(s)": [2.23, 2.83], "Si10–Si(s)": [2.37, 2.76, 2.87]}, "own_bonds_Å": {"C1–N5": 1.47, "N5–C6": 1.46, "Si10–Cl11": 2.1}, "bader_charge_e": -0.52, "bader_charges_e": {"C1": 0.31, "N5": -1.39, "C6": 0.32, "Si10": 0.9, "Cl11": -0.73}, "work_function_eV": {"clean": 5.01, "with_it": 4.7}, "d_band_centre_of_the_bonded_atoms_when_clean_eV": -1.77, "largest_move_of_a_slab_atom_Å": 0.17, "wavenumbers_cm-1": "144i 64 72 96 136 149 171 220 233 283 295 319 324 496 523 918 1024 1063 1109 1126 1218 1375 1401 1404 1422 1428 1445 2860 2901 2923 2948 2969 3002", "structure_Å": "C1 0.00 0.00 2.83; H2 1.01 0.25 2.46; H3 -0.16 0.51 3.79; H4 -0.06 -1.09 2.99; N5 -1.02 0.44 1.86; C6 -2.35 0.24 2.41; H7 -2.49 0.89 3.29; H8 -3.13 0.53 1.67; H9 -2.52 -0.81 2.71; Si10 -0.54 2.99 1.28; Cl11 -0.39 3.33 3.35; Si(s) -0.51 0.35 0.15; Si(s) -0.69 5.45 0.05; Si(s) -2.60 3.05 0.10; Ni(s) 0.95 2.08 -0.11; Ni(s) 1.46 4.54 0.00"}}, "run_times": ["a search for a fragment's poses with the learned potential PET-MAD (91 atoms): 571 s on 16 vCPUs (AMD EPYC).", "a search for a step's saddles with the learned potential PET-MAD (91 atoms): 442 s on 16 vCPUs (AMD EPYC).", "rev-vdW-DF2 search for a saddle and its ends in our DFT code, with the learned potential PET-MAD choosing the steps, 2 runs (91 atoms): 278 to 409 s each on 16 vCPUs (AMD EPYC).", "rev-vdW-DF2 relaxation of a slab in our DFT code (80 atoms): 40 s on 16 vCPUs (Intel Xeon).", "rev-vdW-DF2 single point on a slab in our DFT code, with a search for lower electronic states, 3 runs (80 to 91 atoms): 25 to 355 s each on 16 vCPUs (AMD EPYC, Intel Xeon).", "r²SCAN+rVV10 single point on a slab in our DFT code, with a search for lower electronic states, 2 runs (80 to 91 atoms): 243 to 764 s each on 16 vCPUs (Intel Xeon).", "optB88-vdW single point on a slab in our DFT code, with a search for lower electronic states, 2 runs (80 to 91 atoms): 48 to 90 s each on 16 vCPUs (Intel Xeon).", "RPBE single point on a slab in our DFT code, with a search for lower electronic states, 2 runs (80 to 91 atoms): 28 to 44 s each on 16 vCPUs (AMD EPYC).", "searches for saddles and their ends with a learned potential, and not DFT (91 atoms): 20 s on one shared H100.", "rev-vdW-DF2 force constants of an adsorbate by finite differences in our DFT code, 2 runs (91 atoms): 417 to 644 s each on 16 vCPUs (AMD EPYC, Intel Xeon)."]}